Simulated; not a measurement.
{"formula": "LaOF", "space_group": "R-3m", "property": "point defect", "of": {"defect": "interstitial La"}, "method": {"name": "r²SCAN supercell at one k-point, searched from several starting structures in PBEsol, relaxed in VASP, given its energies by single points in our DFT code, corrected for its size, and set against HSE06's band edges", "program": "VASP 6.6.1 for the supercells' structures, with our DFT code for their energies, our DFT code for the band edges and the permittivity, and pydefect 0.10.1 for the correction", "known_error": "This sort of defect wasn't checked systematically, but donors' levels deeper than 0.1 eV were 0.4 eV from measured ones on average, and anion vacancies' 0.6 eV; formation energies were 0.5 eV off for Schottky and Frenkel pairs, nearly all in halides, and a like calculation of neutral oxygen vacancies was 0.8 eV off. All those tests but the oxygen vacancies' had VASP's energies for the supercells, and not our DFT code's. The cells weren't relaxed again in our DFT code, which would usually change the energies only slightly."}, "notes": ["Charges from +3 to −1 were calculated, in a supercell of 66 atoms whose images lie 10.7 Å apart. There, at one mean-value k-point, away from Γ, VASP relaxed 13 defect structures with PBEsol, and then, with r²SCAN, the best at each charge that the defect held. A relaxation stops, often at its first step in the second functional, once it is predicted to gain under 4 meV more in the first or 8 meV in the second, and that gain is counted. One that runs out of steps may have up to 50 meV left. The size correction (after Kumagai and Oba) uses a static permittivity of 12.7 to 14.7 by axis.", "The remaining notes are on the crystal's structure and ground state.", "The gap in r²SCAN is typically 20 to 30% too narrow, by our tests."], "caution": "Some of these results are doubtful; see the notes after them.", "structure": {"cell": {"a": 4.049, "c": 20.224}, "sites": [["La", "6c", 0, 0, 0.2419], ["O", "6c", 0, 0, 0.1228], ["F", "6c", 0, 0, 0.3706]], "relaxed_in": "r²SCAN", "starting_structure": "a calculated one from the Materials Project"}, "values": {"host_band_gap_eV": 5.85, "stable_charges": [3, 2], "further_charges_may_be_stable": true, "transition_levels": [{"charges": "+3/+2", "above_valence_band_eV": null, "below_conduction_band_eV": null}], "formation_energy_with_fermi_level_at_valence_band_top_eV": {"+3": -8.05, "+2": null}, "formation_energy_with_fermi_level_in_mid_gap_eV": 0.73, "growth_for_these_energies": {"favours_the_defect": "most", "chemical_potentials_from_elements_at_0_K_eV": {"La": 0.0}, "in_equilibrium_with": ["elemental La"]}, "opposite_growth": {"chemical_potentials_from_elements_at_0_K_eV": {"La": -8.04}, "in_equilibrium_with": ["O₂ gas at 1000 K and 1 bar", "solid LaF₃ from the Materials Project"], "adds_to_formation_energy_eV": 8.04}, "unpaired_electrons": {"+3": 0, "+2": 1}}, "ground_state": {"method": "r²SCAN", "program": "our DFT code", "energy_above_hull_meV_per_atom": 0, "magnetic_order": "none"}, "notes_on_the_results": {"notes": ["Aligned by the mean electrostatic potential, HSE06's valence-band top lies 0.66 eV below r²SCAN's, and its conduction-band bottom 0.50 eV above r²SCAN's, whose gap is 4.69 eV with the supercell's settings. Unless it is said below, a deep level stays put while those edges move, so its depth changes by that edge's shift.", "The formation energies and levels are from single points in our DFT code with r²SCAN, at the same k-point, on the structures that VASP relaxed: the perfect cell's and the defect's at charges of +3, +2, +1, 0 and −1. The elements' energies are our DFT code's too, as the chemical potentials are. The structures, the spins, the orbitals that decide which states count and the relaxation that follows a capture are VASP's. So are r²SCAN's own gap and band edges above.", "At a charge of +3, it has 2 O at 2.36 Å and 6 F at 2.41 Å. At a charge of +2, with one unpaired electron and 48% of the atoms' spin on one La, it has 2 O at 2.43 Å and 6 F at 2.44 Å. At a charge of +1, with two unpaired electrons and 47% of the atoms' spin on one La, it has 6 F at 2.48 Å and 2 O at 2.49 Å. At a charge of 0, with one unpaired electron and 47% of the atoms' spin on one La, it has 2 O at 2.49 Å and 6 F at 2.49 Å. At a charge of −1, it has 2 O at 2.49 Å and 6 F at 2.50 Å.", "The following capture's numbers are only for information, and aren't settled, since the energy of one of its two charges isn't. At a charge of +2 the defect can capture a hole from the valence-band top, which frees 3.67 eV. The atoms then move, by 1.7 amu^½ Å in mass-weighted distance, and give 0.75 eV to phonons, so the emission peaks at 2.92 eV. Of that relaxation, 0.41 eV is the correction for the cell's size, mostly for the ions' polarisation beyond it. The motion and its forces are only those within the cell. By the forces that set off that motion, the phonons' mean energy is 54 meV, and so the Huang–Rhys factor is 14. That makes the band 0.47 eV wide at half its height in the cold, and 0.54 eV at 300 K. The two states' parabolas cross 2.8 eV up, which is the classical barrier to capture without light. Any error in HSE06's gap passes into these energies.", "Where La has a partly filled d or f shell, its levels are less sure, since r²SCAN misplaces such a shell. Much of the conduction-band bottom lies on La, whose 4f levels r²SCAN misplaces, so the defect's levels are less sure than usual.", "At a charge of +2 the electron settles on La, whose empty 4f levels r²SCAN puts too low, so that charge's energy and levels aren't settled. At a charge of +1 the electron settles on La, whose empty 4f levels r²SCAN puts too low, so that charge's energy and levels aren't settled. At a charge of 0 the electron settles on La, whose empty 4f levels r²SCAN puts too low, so that charge's energy and levels aren't settled. Whether a charge more negative than +2 is stable isn't known, since that turns on an energy that this method can't give.", "These numbers aren't settled, and are only for information. With the Fermi level at the valence-band top, the formation energy came out at −4.38 eV at a charge of +2, −0.47 eV at +1, 4.37 eV at 0 and 9.48 eV at −1. Counted from the valence-band top, the runs put the level (+3/+2) at 3.67 eV, the level (+2/+1) at 3.91 eV, the level (+1/0) at 4.84 eV and the level (0/−1) at 5.11 eV.", "F₂ and O₂ are taken as no richer than at 1000 K and 1 bar, and all else is at 0 K. With the Fermi level less than 2.68 eV above the valence-band top its energy is below zero, so it would form until it had pushed the Fermi level back.", "The size correction reaches 2.2 eV, so the energy at a charge of +3 is less sure. Each charge's spin was chosen at a k-point that splits degenerate levels, and in PBEsol unless another came close there, so a higher one may be the true one. Only its likeliest places were calculated, so a lower one may have been missed. Only the nearest neighbours are listed, so longer bonds may be left out. HSE06 often makes so wide a gap too narrow, by a few tenths of an eV or, in the widest, by over 2 eV, so levels may lie further from one edge or both than is given, and one just inside the true gap may be missed. The edges' error also passes into the formation energies of charged states, and of those with a shallow or localised carrier.", "Since r²SCAN puts La's 4f levels too low, the charge of +2 may not be stable at all."]}, "run_times": {"this_property": ["Our DFT code, r²SCAN single point (6 atoms, 108 k-points): 5 s on 4 vCPUs (AMD EPYC).", "Our DFT code, HSE06 single point with band energies (6 atoms, 64 k-points, bands at 1 k-point): 16 s on 16 vCPUs (AMD EPYC).", "Our DFT code, r²SCAN single point with band energies (6 atoms, 196 k-points, bands at 4 k-points): 5 s on 4 vCPUs (AMD EPYC).", "Our DFT code, r²SCAN DFPT Γ-point phonons, permittivity and Born charges with their ground state (6 atoms, 108 k-points, further k-points of its own for the field's response): 23 s on 4 vCPUs (AMD EPYC).", "pydefect, finite-size charge corrections, 18 runs: 2 to 3 s each on 4 vCPUs (AMD EPYC), summing to 40 s.", "Our DFT code, r²SCAN single point, 6 runs (1 k-point): from 10 s (66 atoms) to 2.7 min (67 atoms, spin-polarised) on 4 vCPUs (Intel Xeon), summing to 9.4 min.", "Its runs, timed or not, include those on the perfect crystal, and any on an element, but not those behind its hull of competing phases."]}}